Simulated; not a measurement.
{"formula": "BaGaF5", "space_group": "C2/c", "property": "Bader charges", "method": {"name": "r²SCAN, with Bader's analysis of the density", "program": "our DFT code", "known_error": "In our tests on over 100 crystals, our DFT code's and VASP's mean charges of an element differed by 0.01 e in the median, and by about 0.3 e at most, in perchlorates, where our DFT code's match a calculation with all the electrons."}, "notes": ["A Bader charge is not an oxidation state: in a salt it's usually smaller, and in an alloy it also counts how the atoms share the space.", "Our own script averages the atoms' charges, and gives any maximum of the density on a bond between two like atoms of a non-metal or metalloid to those atoms.", "The remaining notes are on the crystal's structure and ground state.", "The gap of a halide in r²SCAN is typically 25 to 35% too narrow, by our tests."], "caution": "The crystal's structure or ground state is in some doubt; see the notes after the results.", "structure": {"cell": {"a": 9.382, "b": 6.707, "c": 8.035, "beta": 114}, "sites": [["Ba", "4e", 0, 0.4619, 0.25], ["Ga", "4a", 0, 0, 0], ["F", "4e", 0, 0.0459, 0.25], ["F", "8f", 0.0644, 0.2678, 0.0043], ["F", "8f", 0.2019, 0.087, 0.605]], "relaxed_in": "r²SCAN", "starting_structure": "a calculated one from the Alexandria database"}, "values": {"mean_charges_e": {"Ba": 1.76, "Ga": 2.2, "F": -0.79}, "mean_basin_volumes_Å3": {"Ba": 25.1, "Ga": 6.7, "F": 16.2}}, "ground_state": {"method": "r²SCAN", "program": "our DFT code", "energy_above_hull_meV_per_atom": 82, "magnetic_order": "none"}, "notes_on_the_results": {"notes": ["The basins leave out 2% of the cell, where the density is under 0.001 electrons per bohr³.", "The remaining notes are on the crystal's structure and ground state.", "Started from a learned potential's guess instead, DFT relaxes the crystal into another form, with space group C2/c and 14.34 Å³ per atom, which is 4 meV per atom lower.", "The crystal lies 82 meV per atom above another structure of this formula, a measured one (COD 1529817) in space group P2_12_12_1."]}, "run_times": {"this_property": ["Our DFT code, r²SCAN single point with Bader charges (14 atoms, 192 k-points): 9 s on 16 vCPUs (Intel Xeon)."]}}